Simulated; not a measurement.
{"formula": "La6As2PS3", "space_group": "C2/m", "property": "orbital make-up of the electronic states", "method": {"name": "r²SCAN+rVV10, with Löwdin's projections of the states", "program": "our DFT code", "known_error": "In our tests on 61 crystals, our DFT code and VASP agreed within 0.05 eV on a centre and 1 point on a share nine times in ten, but another choice of orbitals often changes a share by 10 to 60% of itself, and typically moves a centre by 0.1 eV, or by 0.3 for an early metal's d and 0.7 for a metal's p."}, "notes": ["Our DFT code projects the states on free atoms' orbitals, made orthogonal by Löwdin's method, and our own script averages over energy, so counts and shares are approximate.", "A shell's centre is the mean energy of the middle 80% of its filled states, over all its element's atoms, and its marks are the means around their 10% and 90% points. Its count includes its share of the bonds, so a formally empty shell has one too.", "Energies are from the Fermi level, and states are counted down to −12 eV, or −17 for La 5d, As 4s, As 4p, P 3p and S 3p. A shell may have gaps between its marks, so its centre is a mean and needn't be a level. Weight in a distant band can pull a mark far out, and the centre too.", "Densities of states are of both spins, and are converged to about 5%, except beside narrow peaks and in dips. Those at the Fermi level are averaged over about 0.1 eV, so beside a steep edge they take in its tail.", "The rest of the states lies in shells that aren't named, such as most elements' outer s, or in no orbital, as between the atoms. Most metals' empty p shells aren't projected on, so their neighbours' counts and shares take in part of that weight.", "The d shell of La is wide enough to take in part of the neighbours' states, so its weight in the filled states and at the Fermi level can be too high.", "The f shell of La is empty in the free atom, so its count is mixed in from other states, and its weight in the filled states and at the Fermi level depends much on the projection."], "values": {"filled_shells": {"La 5d": {"electrons_per_atom": 2.0, "centre_eV": null, "lower_mark_eV": null, "upper_mark_eV": -0.4}, "La 4f": {"electrons_per_atom": 0.2, "centre_eV": -2.41, "lower_mark_eV": -5.0, "upper_mark_eV": -0.2}, "As 4s": {"electrons_per_atom": 1.4, "centre_eV": -10.49, "lower_mark_eV": -10.6, "upper_mark_eV": -10.4}, "As 4p": {"electrons_per_atom": 3.7, "centre_eV": -2.52, "lower_mark_eV": -3.3, "upper_mark_eV": -2.1}, "P 3p": {"electrons_per_atom": 3.8, "centre_eV": -2.61, "lower_mark_eV": -3.3, "upper_mark_eV": -2.2}, "S 3p": {"electrons_per_atom": 4.6, "centre_eV": -4.45, "lower_mark_eV": -4.9, "upper_mark_eV": -3.5}}, "states_at_the_fermi_level_per_eV_per_atom": 0.36, "mean_states_per_eV_per_atom_in_ranges_from_the_fermi_level": {"−1.5 to 0 eV": 0.17, "−0.3 to 0 eV": 0.32, "0 to 0.3 eV": 0.39, "0 to 1.5 eV": 0.7}, "shares_at_the_fermi_level_percent": {"La 5d": 74, "La 4f": 13, "S 3p": 4, "As 4p": 3, "P 3p": 1, "the rest": 5}, "states_at_the_fermi_level_per_eV_per_atom_of_its_element": {"La 5d": 0.53, "La 4f": 0.095, "As 4s": 0.001, "As 4p": 0.075, "P 3p": 0.061, "S 3p": 0.05}}, "structure": {"cell": {"a": 18.476, "b": 4.251, "c": 8.477, "beta": 102.81}, "sites": [["La", "4i", 0.1648, 0, 0.0804], ["La", "4i", 0.1659, 0, 0.5846], ["La", "4i", 0.4993, 0, 0.2451], ["As", "4i", 0.3335, 0, 0.6668], ["P", "2a", 0, 0, 0], ["S", "2c", 0, 0, 0.5], ["S", "4i", 0.3327, 0, 0.1665]], "relaxed_in": "r²SCAN+rVV10", "starting_structure": "a calculated one from the Alexandria database"}, "ground_state": {"method": "r²SCAN+rVV10", "program": "our DFT code", "energy_above_hull_meV_per_atom": 4, "magnetic_order": "none"}, "notes_on_the_results": {"notes": ["Part of La 5d lies far down, among the s bands, which pull its lower mark down to −8.9 eV, and can pull its centre too, which comes out at −3.22 eV, so neither is given as a value.", "Within 1.5 eV of the Fermi level the density of states, per eV and atom and averaged over about 0.1 eV, is highest (1.18) at the upper end of that range. Unaveraged, it is under 0.002, as in a gap or a very light band, from about −1.77 to −1.32 eV."]}, "run_times": {"this_property": ["Our DFT code, r²SCAN+rVV10 single point with density of states (12 atoms, 405 k-points, 2,048-point k-mesh for the density of states): 1.8 min on 16 vCPUs (AMD EPYC)."]}}